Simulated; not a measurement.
{"material": "amorphous SiO₂/largely crystalline HfO₂ with an oxide layer of 75% In and 25% Ho", "family": "dipole layers between amorphous silica and largely crystalline hafnia", "design": {"dopant": "Ho", "codopant": "In", "share": 75}, "added_cations_1e14_per_cm2": {"Ho": 1.81, "In": 5.44}, "method": "Learned potentials made this structure. NEP89 quenched the two films, and PET-MAD relaxed them, and then, with every mass set to 25 u, melted the middle of the stack at 5000 K, held it at 3200 K for 4.5 ps, cooled it to 1400 K in 9 ps and then to 100 K, and relaxed it. r²SCAN in our DFT code at 500 eV (PAW, Γ point, dipole correction) then relaxed it for up to 12 steps, towards 0.12 eV/Å. Atoms tagged 0 stayed where the potentials put them, and those tagged 2 moved as one body. The undoped stacks' and crystalline oxides' values were calculated beforehand in our DFT code, with the same PAW files. A threshold shift is the vacuum step of a blank, which is the same stack with a layer of HfO₂, less this stack's. The learned potential is poor for open 4f shells, so it melted Y in place of Ho, and only the DFT relaxation tells the two apart. There Ho is trivalent, with its 4f electrons held in the core, so their levels are left out of the gap.", "check_against_measurements": "This method missed its check: for six elements, differences between mean shifts were 0.32 V off, where 0.25 was allowed and predicting no change gives 0.44. That supports a large change's direction, and not its size. The other quantities are unchecked. No measured shift was compared for Ho. No measured shift was compared for In.", "limits": "There is no silicon channel, gate metal or fixed charge, and the layer was put at the interface by hand. The potentials have no explicit long-range electrostatics. PET-MAD's energies favour large dipoles more than r²SCAN's do, so it probably exaggerates differences between layers. The slab's free faces can set its gap. The melt's height is fixed by an assumed volume for each oxide, which the added thickness mostly repeats.", "note": "This is one small glass. Its step scatters from glass to glass by 0.6 to 1.2 V, depending on the layer, so only the mean of many is a prediction. A state's shares are as our DFT code divides it among the atoms, and another division would give other shares.", "caution": "Some of these results are doubtful; see the notes after them.", "zero_of_the_shifts": "The blank only adds HfO₂ to HfO₂, which should shift nothing, yet its vacuum step lies 0.26 ± 0.05 V from that of the stack with no layer, for an unknown cause. So the zero of these shifts is unsure by about that much, and those from the blank were mostly more negative than the measured ones. This layer's mean shift is negative from the blank and positive from the stack with no layer, so the calculation doesn't show which way it moves a threshold.", "threshold_shift_of_all_cells_V": {"mean": -0.193, "standard_error": 0.067, "cells": 126, "mean_from_the_stack_with_no_layer": 0.059}, "r2SCAN": {"vacuum_step_hafnia_less_silica_eV": -2.016, "slab_gap_eV": 2.644, "highest_filled_state_shares": {"O": 0.94, "Si": 0.04, "Hf": 0.0, "In": 0.01, "Ho": 0.01}, "lowest_empty_state_shares": {"O": 0.56, "Si": 0.03, "Hf": 0.05, "In": 0.34, "Ho": 0.02}, "threshold_shift_V": 0.554, "largest_force_left_eV_per_angstrom": 0.251, "dopants": {"Ho": {"effective_coordination_number": 5.2, "oxygen_bond_angstrom": 2.272, "share_of_its_oxygens_on_Si": 0.7, "share_of_its_oxygens_on_Hf": 0.1}, "In": {"effective_coordination_number": 4.53, "oxygen_bond_angstrom": 2.133, "share_of_its_oxygens_on_Si": 0.45, "share_of_its_oxygens_on_Hf": 0.41}}, "Si_O_Si_bridges": 42, "oxygens_on_one_Si": 12, "O_O_bonds": 0}, "structure_from_the_learned_potentials": {"cell_angstrom": [10.5, 10.5, 29.0], "elements": "O Si O O O O O O O O O O O Si Si Si O O Si Si O O O O Si Si O Si Si O Si O Si O O O O Si O Si Si O O O Si O O O O O Si O O O O O O O Si O Si O Si O O Si Si Si Si O O O Hf O O Hf Hf O O O O O O O O O O O O Hf O O O Hf O Hf O O O O O O Hf O Hf O O Hf Hf Hf O O Hf O O O Hf Hf O O O O Hf O Hf Hf O Hf O Hf O Hf O O Hf Hf O O O Hf O O O Hf O In O In O O O O In Ho In O O O In In Ho O O O", "tags": "01100111000100001100110111110001100100111000001010010110000111100011001111121122222111212221111211212221112211212222112211212122112221122211121211111111111111111111", "positions_angstrom": [[9.02, 7.674, 6.129], [10.178, 7.856, 14.447], [3.112, 6.542, 10.737], [6.569, 7.898, 8.739], [5.704, 0.952, 7.78], [2.703, 8.439, 12.496], [6.592, 5.055, 12.592], [2.496, 1.888, 9.561], [7.184, 9.766, 6.191], [5.627, 4.313, 5.563], [6.888, 3.154, 7.447], [0.591, 2.474, 11.286], [9.786, 10.264, 6.088], [10.114, 6.482, 6.467], [3.222, 9.884, 6.409], [6.782, 3.162, 5.819], [0.815, 6.827, 15.079], [1.861, 5.889, 12.958], [4.653, 4.762, 6.828], [9.652, 3.538, 6.103], [5.691, 6.012, 10.435], [0.587, 6.783, 10.55], [3.261, 10.345, 7.961], [6.001, 2.782, 9.822], [5.823, 6.355, 12.017], [1.865, 6.159, 9.783], [2.146, 9.855, 10.275], [1.411, 5.421, 14.464], [9.175, 4.836, 8.725], [6.327, 1.685, 5.329], [5.993, 0.391, 6.257], [7.184, 9.802, 10.432], [3.192, 9.653, 11.51], [0.166, 2.249, 5.962], [3.303, 5.57, 6.404], [0.247, 6.201, 19.858], [5.41, 5.811, 7.794], [2.508, 6.942, 6.821], [4.673, 9.282, 10.98], [3.291, 2.027, 12.92], [7.857, 8.694, 9.458], [2.224, 7.022, 8.414], [3.272, 8.268, 6.329], [9.987, 6.098, 8.059], [8.67, 9.215, 6.619], [1.891, 0.118, 5.788], [8.795, 7.833, 10.446], [4.352, 3.371, 7.665], [10.247, 8.067, 12.812], [10.084, 5.055, 5.657], [0.534, 0.724, 6.491], [9.355, 4.143, 10.155], [1.067, 7.062, 6.11], [3.33, 0.52, 12.334], [4.647, 2.467, 13.687], [8.748, 9.251, 8.241], [8.274, 3.358, 5.248], [9.363, 3.619, 7.687], [5.638, 2.512, 8.254], [3.016, 3.166, 11.785], [6.165, 9.358, 11.628], [4.44, 6.397, 12.905], [9.815, 7.121, 11.506], [4.597, 10.316, 5.689], [0.81, 0.624, 8.121], [6.348, 6.304, 8.994], [1.907, 3.05, 10.561], [2.981, 6.836, 12.306], [2.168, 0.381, 9.01], [7.698, 5.417, 8.989], [6.501, 7.826, 12.154], [1.798, 4.505, 9.751], [0.255, 7.595, 18.337], [0.096, 9.294, 15.165], [7.215, 8.957, 19.977], [1.997, 0.792, 23.32], [1.912, 10.158, 19.666], [9.251, 6.322, 17.806], [3.746, 7.19, 23.752], [3.746, 9.997, 23.692], [7.245, 9.999, 23.7], [7.248, 1.941, 23.75], [3.747, 4.748, 23.697], [8.757, 1.148, 17.994], [7.278, 3.684, 20.164], [5.241, 6.484, 17.8], [8.987, 4.795, 21.744], [3.554, 10.039, 15.435], [8.996, 7.516, 21.936], [8.996, 0.794, 23.322], [5.495, 10.043, 21.739], [7.278, 0.95, 20.014], [1.969, 3.444, 18.14], [5.607, 10.132, 19.609], [0.16, 8.84, 20.066], [1.997, 6.042, 23.324], [8.229, 2.98, 12.815], [3.733, 6.245, 19.874], [8.986, 10.043, 21.738], [8.747, 7.237, 14.926], [7.244, 4.75, 23.706], [5.496, 4.794, 21.743], [5.498, 0.793, 23.324], [4.201, 2.196, 16.358], [3.848, 2.585, 18.306], [3.799, 8.922, 20.065], [3.746, 1.938, 23.75], [0.247, 3.379, 22.224], [0.125, 2.395, 18.262], [1.972, 5.004, 19.596], [1.994, 4.79, 21.742], [0.632, 1.202, 16.726], [3.748, 8.628, 22.221], [1.997, 2.264, 21.933], [5.497, 7.515, 21.939], [1.994, 10.039, 21.737], [3.677, 7.643, 18.377], [9.033, 5.079, 19.593], [0.244, 9.998, 23.69], [0.248, 7.19, 23.75], [6.982, 0.461, 15.642], [0.288, 0.892, 19.594], [0.247, 8.627, 22.22], [2.003, 6.419, 18.043], [7.247, 3.384, 22.227], [8.925, 10.163, 19.562], [7.248, 7.192, 23.753], [3.747, 3.379, 22.224], [0.244, 3.66, 20.04], [7.249, 2.417, 18.636], [0.248, 1.939, 23.749], [8.995, 6.044, 23.327], [5.499, 2.266, 21.938], [5.605, 3.748, 18.171], [5.485, 5.184, 19.618], [5.498, 6.043, 23.328], [8.997, 2.267, 21.936], [0.246, 4.748, 23.695], [8.942, 3.628, 18.123], [5.085, 0.294, 16.336], [3.762, 3.722, 20.055], [1.997, 7.513, 21.935], [3.353, 0.946, 19.287], [7.246, 8.633, 22.224], [6.274, 10.379, 12.839], [1.703, 0.259, 15.211], [2.724, 4.872, 15.208], [9.185, 0.068, 16.18], [1.956, 8.932, 18.095], [1.941, 1.91, 13.923], [9.42, 1.173, 14.38], [5.042, 9.266, 17.786], [7.484, 3.769, 10.94], [4.687, 4.087, 15.089], [7.279, 6.315, 17.107], [6.731, 5.013, 15.613], [5.628, 1.187, 18.196], [0.11, 4.395, 14.345], [7.45, 1.236, 13.669], [10.465, 2.604, 13.194], [8.372, 5.188, 14.005], [9.362, 9.124, 17.838], [7.264, 6.069, 19.375], [9.118, 5.871, 12.185]]}, "structure_after_r2SCAN": {"cell_angstrom": [10.5, 10.5, 29.0], "elements": "O Si O O O O O O O O O O O Si Si Si O O Si Si O O O O Si Si O Si Si O Si O Si O O O O Si O Si Si O O O Si O O O O O Si O O O O O O O Si O Si O Si O O Si Si Si Si O O O Hf O O Hf Hf O O O O O O O O O O O O Hf O O O Hf O Hf O O O O O O Hf O Hf O O Hf Hf Hf O O Hf O O O Hf Hf O O O O Hf O Hf Hf O Hf O Hf O Hf O O Hf Hf O O O Hf O O O Hf O In O In O O O O In Ho In O O O In In Ho O O O", "tags": "01100111000100001100110111110001100100111000001010010110000111100011001111121122222111212221111211212221112211212222112211212122112221122211121211111111111111111111", "positions_angstrom": [[9.02, 7.674, 6.129], [10.031, 8.002, 14.357], [3.118, 6.619, 10.712], [6.569, 7.898, 8.739], [5.704, 0.952, 7.78], [2.708, 8.477, 12.504], [6.482, 5.038, 12.627], [2.59, 1.881, 9.529], [7.184, 9.766, 6.191], [5.627, 4.313, 5.563], [6.888, 3.154, 7.447], [0.69, 2.51, 11.178], [9.786, 10.264, 6.088], [10.114, 6.482, 6.467], [3.222, 9.884, 6.409], [6.782, 3.162, 5.819], [0.548, 6.836, 14.911], [1.736, 5.954, 12.825], [4.653, 4.762, 6.828], [9.652, 3.538, 6.103], [5.687, 5.964, 10.428], [0.576, 6.787, 10.531], [3.261, 10.345, 7.961], [5.997, 2.783, 9.825], [5.767, 6.345, 12.0], [1.872, 6.179, 9.772], [2.102, 9.849, 10.264], [1.314, 5.505, 14.346], [9.175, 4.836, 8.725], [6.327, 1.685, 5.329], [5.993, 0.391, 6.257], [7.161, 9.803, 10.427], [3.182, 9.654, 11.464], [0.166, 2.249, 5.962], [3.303, 5.57, 6.404], [0.169, 7.01, 19.372], [5.41, 5.811, 7.794], [2.508, 6.942, 6.821], [4.64, 9.228, 10.904], [3.34, 1.998, 12.877], [7.839, 8.712, 9.439], [2.224, 7.022, 8.414], [3.272, 8.268, 6.329], [9.987, 6.098, 8.059], [8.67, 9.215, 6.619], [1.891, 0.118, 5.788], [8.775, 7.841, 10.402], [4.352, 3.371, 7.665], [10.188, 8.211, 12.728], [10.084, 5.055, 5.657], [0.534, 0.724, 6.491], [9.378, 4.181, 10.164], [1.067, 7.062, 6.11], [3.389, 0.544, 12.207], [4.744, 2.354, 13.659], [8.748, 9.251, 8.241], [8.274, 3.358, 5.248], [9.363, 3.619, 7.687], [5.638, 2.512, 8.254], [3.135, 3.192, 11.761], [6.111, 9.333, 11.582], [4.363, 6.344, 12.891], [9.804, 7.185, 11.466], [4.597, 10.316, 5.689], [0.81, 0.624, 8.121], [6.348, 6.304, 8.994], [2.031, 3.07, 10.512], [2.917, 6.882, 12.274], [2.168, 0.381, 9.01], [7.698, 5.417, 8.989], [6.43, 7.806, 12.131], [1.894, 4.532, 9.73], [0.141, 8.382, 17.825], [0.021, 9.322, 15.249], [7.097, 9.798, 19.546], [1.883, 1.636, 22.82], [1.815, 10.96, 19.174], [9.184, 7.08, 17.353], [3.632, 8.035, 23.252], [3.632, 10.842, 23.192], [7.131, 10.844, 23.2], [7.134, 2.785, 23.25], [3.633, 5.592, 23.198], [8.658, 1.931, 17.543], [7.184, 4.499, 19.654], [5.175, 7.273, 17.253], [8.873, 5.639, 21.244], [3.559, 10.367, 15.18], [8.882, 8.36, 21.436], [8.882, 1.638, 22.822], [5.381, 10.887, 21.239], [7.152, 1.797, 19.532], [1.841, 4.192, 17.68], [5.477, 10.973, 19.112], [0.115, 9.656, 19.567], [1.883, 6.887, 22.824], [8.246, 3.123, 12.703], [3.652, 7.059, 19.325], [8.872, 10.888, 21.238], [8.51, 7.469, 14.701], [7.131, 5.594, 23.206], [5.382, 5.638, 21.243], [5.384, 1.637, 22.824], [3.979, 2.831, 15.961], [3.728, 3.35, 17.856], [3.646, 9.706, 19.554], [3.632, 2.783, 23.25], [0.134, 4.223, 21.724], [0.016, 3.158, 17.769], [1.875, 5.824, 19.086], [1.88, 5.634, 21.242], [0.48, 1.758, 16.336], [3.635, 9.472, 21.721], [1.884, 3.108, 21.433], [5.383, 8.36, 21.439], [1.88, 10.883, 21.237], [3.638, 8.453, 17.819], [8.942, 5.879, 19.079], [0.13, 10.842, 23.19], [0.134, 8.035, 23.25], [6.965, 1.072, 15.317], [0.211, 1.714, 19.143], [0.133, 9.472, 21.72], [1.914, 7.265, 17.542], [7.133, 4.228, 21.727], [8.784, 10.998, 19.13], [7.134, 8.036, 23.253], [3.634, 4.224, 21.724], [0.113, 4.467, 19.538], [7.134, 3.224, 18.122], [0.134, 2.783, 23.249], [8.881, 6.889, 22.827], [5.385, 3.11, 21.438], [5.439, 4.508, 17.73], [5.395, 5.993, 19.106], [5.384, 6.888, 22.828], [8.883, 3.112, 21.436], [0.132, 5.593, 23.195], [8.852, 4.408, 17.597], [4.991, 1.041, 15.8], [3.618, 4.546, 19.584], [1.883, 8.357, 21.435], [3.335, 1.724, 18.908], [7.132, 9.477, 21.724], [6.208, 10.332, 12.815], [1.641, 0.375, 15.296], [2.706, 5.132, 15.031], [9.075, 0.609, 15.858], [1.851, 9.835, 17.485], [1.976, 1.937, 13.817], [9.435, 1.043, 13.873], [5.002, 10.051, 17.358], [7.462, 3.848, 10.854], [4.699, 4.498, 14.547], [7.202, 7.015, 16.532], [6.64, 5.34, 15.355], [5.554, 1.967, 17.66], [0.087, 4.388, 14.264], [7.415, 1.336, 13.275], [10.54, 2.624, 13.059], [8.362, 5.186, 13.943], [9.128, 9.84, 17.498], [7.165, 6.867, 18.857], [9.059, 5.97, 12.171]]}, "notes_on_the_results": {"known_limit": "Where our DFT code holds a lanthanide's 4f shell in the core, it uses pslibrary's PAW files with an added f projector. That projector was set by agreement with VASP, so a repeat in VASP isn't wholly independent. "}, "run_times": ["melt and quench of 2 cells with the learned potential PET-MAD, 64 runs (164 atoms): 1,989 to 6,169 s each on 4 vCPUs (AMD EPYC, Intel Xeon).", "r²SCAN relaxation in our DFT code, 128 runs (164 atoms): 141 to 1,187 s each on 16 vCPUs (AMD EPYC, Intel Xeon).", "HSE06 single point in our DFT code, 4 runs (164 atoms): 423 to 1,317 s each on 16 vCPUs (AMD EPYC, Intel Xeon)."]}